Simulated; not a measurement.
{"formula": "Na3Mg(CO3)(PO4)", "space_group": "P2_1/m", "property": "electric field gradients and quadrupole couplings", "method": {"name": "r²SCAN", "program": "dft", "known_error": "In our tests on 74 crystals, 83 quadrupole couplings of various elements lay typically 10% from the measured ones, and within 25% four times in five, though small ones can be far off."}, "notes": ["The gradients are for atoms at rest. Vzz is the tensor's principal value of largest size. A coupling is the size of eQVzz/h, for the isotope's tabulated quadrupole moment Q (Stone, IAEA, INDC(NDS)-0833, 2021). A site's number counts its element's sites in the structure's order.", "The remaining notes are on the crystal's structure and ground state.", "The gap in r²SCAN is typically 20 to 30% too narrow, by our tests."], "caution": "Some of these results are doubtful; see the notes after them.", "structure": {"cell": {"a": 5.126, "b": 6.606, "c": 8.805, "beta": 90.31}, "sites": [["Na", "2e", 0.2367, 0.25, 0.0815], ["Na", "4f", 0.2517, 0.505, 0.7349], ["Mg", "2e", 0.7834, 0.25, 0.6467], ["C", "2e", 0.7313, 0.25, 0.936], ["P", "2e", 0.2939, 0.25, 0.415], ["O", "2e", 0.1503, 0.25, 0.5674], ["O", "2e", 0.5268, 0.25, 0.8499], ["O", "2e", 0.5914, 0.25, 0.4467], ["O", "2e", 0.7104, 0.25, 0.0812], ["O", "2e", 0.9576, 0.25, 0.8728], ["O", "4f", 0.2231, 0.0623, 0.3189]], "relaxed_in": "r²SCAN", "starting_structure": "a calculated one from the Materials Project"}, "values": {"sites": {"Na1": {"Vzz_1e21_V_per_m2": 1.81, "asymmetry": 0.77, "Vzz_axis": "along b", "isotope": "23Na", "quadrupole_coupling_size_MHz": 4.55, "highest_NQR_line_MHz": 2.49}, "Na2": {"Vzz_1e21_V_per_m2": -0.97, "asymmetry": 0.51, "Vzz_axis": "towards a neighbouring O", "isotope": "23Na", "quadrupole_coupling_size_MHz": 2.44, "highest_NQR_line_MHz": 1.27}, "Mg": {"Vzz_1e21_V_per_m2": 0.57, "asymmetry": 0.21, "isotope": "25Mg", "quadrupole_coupling_size_MHz": 2.76, "highest_NQR_line_MHz": 0.821}, "C": {"Vzz_1e21_V_per_m2": 3.05, "asymmetry": 0.02}, "P": {"Vzz_1e21_V_per_m2": 0.32, "asymmetry": 0.46}, "O1": {"Vzz_1e21_V_per_m2": 8.69, "asymmetry": 0.08, "isotope": "17O", "quadrupole_coupling_size_MHz": 5.38, "highest_NQR_line_MHz": 1.61}, "O2": {"Vzz_1e21_V_per_m2": 12.0, "asymmetry": 0.78, "isotope": "17O", "quadrupole_coupling_size_MHz": 7.42, "highest_NQR_line_MHz": 2.04}, "O3": {"Vzz_1e21_V_per_m2": 8.47, "asymmetry": 0.22, "isotope": "17O", "quadrupole_coupling_size_MHz": 5.24, "highest_NQR_line_MHz": 1.56}, "O4": {"Vzz_1e21_V_per_m2": 12.0, "asymmetry": 0.95, "isotope": "17O", "quadrupole_coupling_size_MHz": 7.4, "highest_NQR_line_MHz": 1.97}, "O5": {"Vzz_1e21_V_per_m2": 11.9, "asymmetry": 0.86, "isotope": "17O", "quadrupole_coupling_size_MHz": 7.34, "highest_NQR_line_MHz": 1.99}, "O6": {"Vzz_1e21_V_per_m2": 8.35, "asymmetry": 0.05, "isotope": "17O", "quadrupole_coupling_size_MHz": 5.17, "highest_NQR_line_MHz": 1.55}}}, "ground_state": {"method": "r²SCAN", "program": "dft", "energy_above_hull_meV_per_atom": 0, "magnetic_order": "none"}, "notes_on_the_results": {"notes": ["Where the asymmetry is near 1, Vzz's sign and axis say little.", "The remaining notes are on the crystal's structure and ground state.", "Learned potentials relaxed some other structures of this formula and put them higher, and DFT didn't calculate them, so one may still be lower."]}, "run_times": {"this_property": ["r²SCAN single point with electric field gradients (26 atoms, 120 k-points): 10 s on 16 vCPUs (AMD EPYC)."]}}